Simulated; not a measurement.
{"formula": "V2RuGe", "space_group": "P2_1/m", "property": "relaxed structure and formation energy", "method": {"name": "r²SCAN", "program": "dft", "known_error": "On alloys and other crystals with few anions or none in our tests, it missed measured formation enthalpies by 0.05 eV per atom and volumes by 1.5% on average. Its competing phases and elements may have used any of our builds. Put on one zero, their energies agreed within 0.13 meV per atom in nine of ten, but about one magnetic run in fifty ended in another state."}, "notes": ["A learned potential took the relaxation's first steps, and DFT finished it. No distortion of lower symmetry was looked for, except any that an order of spins or orbitals brings, so the crystal may be unstable against one.", "The hull is built from a list of measured and predicted phases of these elements, in the same method. Most of those were relaxed by a learned potential and then loosely by DFT, which in a few left the potential's cell as it was.", "In our tests the cohesive energies of 22 transition metals missed by 0.4 eV per atom on average, and a compound carries its elements' errors in proportion.", "The states at the Fermi level are averaged over about 0.1 eV.", "A label such as V1 counts that element's sites, in the structure's order.", "The formation energy is relative to bcc V, hcp Ru and diamond Ge."], "values": {"formation_energy_eV_per_atom": -0.374, "energy_above_hull_meV_per_atom": 84, "cohesive_energy_eV_per_atom": 5.25, "band_gap_eV": 0.0, "states_at_fermi_level_per_eV_per_atom": 0.67, "unenhanced_sommerfeld_coefficient_mJ_per_K2_per_mol_of_atoms": 1.59, "density_g_per_cm3": 8.6, "volume_Å3_per_atom": 13.31, "magnetic_order": "none", "list_of_orders": [{"order": "parallel spins (0.2 μB on V)", "energy_meV_per_magnetic_atom": 0}, {"order": "no moments", "energy_meV_per_magnetic_atom": 0.5}], "dimensions_of_bonding": 3, "is_polar": false, "nearest_neighbours_Å": {"V–V": 2.5, "Ru–Ge": 2.52}, "neighbours": {"V1": "6 V (4 at 2.50 to 2.58 and 2 at 3.09 Å), 4 Ge (2 at 2.58, 1 at 2.78 and 1 at 2.82 Å) and 4 Ru (1 at 2.60, 2 at 2.96 and 1 at 2.98 Å)", "V2": "6 V (4 at 2.50 to 2.65 and 2 at 3.09 Å), 4 Ru (2 at 2.55, 1 at 2.61 and 1 at 2.98 Å) and 4 Ge (1 at 2.58, 2 at 2.88 and 1 at 2.95 Å)", "Ru": "4 Ge (1 at 2.52, 1 at 2.56 and 2 at 2.63 Å), 8 V (4 at 2.55 to 2.61 and 4 at 2.96 to 2.98 Å) and 2 Ru at 3.10 Å", "Ge": "4 Ru (1 at 2.52, 1 at 2.56 and 2 at 2.63 Å) and 8 V at 2.58 to 2.95 Å"}, "shortest_distances_of_other_pairs_Å": {"Ge–Ge": 3.23}, "lowest_mixture_of_other_formulas": [{"formula": "V5RuGe2", "space_group": "P-4m2", "share_of_atoms": 0.667, "formation_energy_eV_per_atom": -0.476, "structure_is_by_analogy": true}, {"formula": "Ru2VGe", "space_group": "Fm-3m", "share_of_atoms": 0.333, "formation_energy_eV_per_atom": -0.42, "structure_is_from": "the Materials Project"}], "energy_above_that_mixture_meV_per_atom": 84}, "structure": {"cell": {"a": 4.968, "b": 4.253, "c": 5.074, "beta": 96.88}, "sites": [["V", "2e", 0.1181, 0.25, 0.4496], ["V", "2e", 0.1412, 0.25, 0.9446], ["Ru", "2e", 0.6311, 0.25, 0.1981], ["Ge", "2e", 0.6537, 0.25, 0.7049]], "relaxed_in": "r²SCAN", "before_relaxation": {"source": "a calculated one from the Alexandria database", "space_group": "P2_1/m", "cell": {"a": 5.004, "b": 4.283, "c": 5.107, "beta": 96.89}, "sites": [["V", "2e", 0.1194, 0.25, 0.4479], ["V", "2e", 0.1392, 0.25, 0.9439], ["Ru", "2e", 0.6316, 0.25, 0.1987], ["Ge", "2e", 0.6519, 0.25, 0.7053]]}}, "notes_on_the_results": {"notes": ["Another structure of this formula, one built by analogy with a form of V₂FeGe, in space group Ama2, lies 70 meV per atom below the crystal. That structure has a formation energy of −0.443 eV per atom and 13.2 Å³ per atom, and is listed with 8 atoms in its primitive cell. On its own mesh of k-points, that structure's gap is zero in r²SCAN.", "This is the lowest state found from ten collinear starts. The list's distances and energies, per magnetic atom, are from rougher runs with fewer k-points, on the structure relaxed from parallel spins. With the two compared states relaxed and with the full k-points, this state lies 0.3 meV per magnetic atom below parallel spins. The atoms that count as magnetic here are half of the V."]}, "run_times": {"relaxation_and_ground_state": ["The learned potential PET-OMat, first guess at the structure, which DFT may not use (8 atoms): 8 s on 4 vCPUs (AMD EPYC).", "r²SCAN single point, 11 runs (8 atoms): from 14 s (280 k-points, light settings) to 55 s (280 k-points, spin-polarised, light settings) on 4 vCPUs (Intel Xeon), summing to 6.4 min.", "r²SCAN single point, 15 runs: from 6 s (8 atoms, 840 k-points) to 46 s (8 atoms, 840 k-points, spin-polarised) on 16 vCPUs, summing to 5.9 min.", "r²SCAN relaxation, 3 runs (8 atoms): from 11 s (840 k-points, 5 steps) to 65 s (360 k-points, spin-polarised, 7 steps) on 16 vCPUs, summing to 95 s.", "r²SCAN single point with band energies (8 atoms, 420 k-points, bands at 585 k-points): 16 s on 16 vCPUs (Intel Xeon).", "Together these used 2.5 vCPU-hours."]}}